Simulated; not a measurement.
{"formula": "LiSrSeI", "space_group": "R-3m", "property": "effective masses", "method": {"name": "r²SCAN+rVV10 without spin–orbit coupling or phonons, as the bare bands' conductivity masses, averaged over each edge's carriers at 300 K", "program": "The DFT code and BoltzTraP2 26.3.1", "known_error": "In our tests against HSE06 with spin–orbit coupling, r²SCAN's mean masses were 8% off for the electrons of 12 semiconductors and 13% off for the holes of nine, which were mostly too light."}, "notes": ["A carrier's mass is the harmonic mean over directions.", "The distance to the next band is the least at one k-point, among the states within 0.1 eV of the edge.", "Spin–orbit coupling on its heavy atoms can change the masses markedly.", "Spin–orbit coupling splits a degenerate valence top, and can make the holes' density-of-states mass lighter.", "Coordinates of k are in the reciprocal axes of the conventional cell.", "The remaining notes are on the crystal's structure and ground state.", "The gap in r²SCAN+rVV10 is typically 20 to 30% too narrow, by our tests.", "With spin–orbit coupling a gap in r²SCAN+rVV10 is usually too narrow, so it needn't be nearer the real one than the gap without."], "values": {"electron_mass_mₑ": 0.6, "electron_masses_by_direction_mₑ": {"in the ab plane": 0.47, "along c": 1.4}, "electron_density_of_states_mass_mₑ": 1.6, "effective_density_of_conduction_states_at_300_K_per_cm3": 4.9e+19, "conduction_bottom_at": "zone-boundary point k = (0, 0.5, 1)", "distance_to_the_next_conduction_band_eV": 0.16, "hole_mass_mₑ": 1.5, "hole_masses_by_direction_mₑ": {"in the ab plane": 1.4, "along c": 1.6}, "hole_density_of_states_mass_mₑ": 2.8, "effective_density_of_valence_states_at_300_K_per_cm3": 1.2e+20, "valence_top_at": "Γ", "distance_to_the_next_valence_band_eV": 0.0}, "structure": {"cell": {"a": 4.442, "c": 43.124}, "sites": [["Li", "6c", 0, 0, 0.1864], ["Sr", "6c", 0, 0, 0.4189], ["Se", "6c", 0, 0, 0.1272], ["I", "6c", 0, 0, 0.2934]], "relaxed_in": "r²SCAN+rVV10", "starting_structure": "a calculated one from the Alexandria database"}, "ground_state": {"method": "r²SCAN+rVV10", "program": "dft", "energy_above_hull_meV_per_atom": 51, "magnetic_order": "none"}, "notes_on_the_results": {"notes": ["Three bands meet at the valence top, to within 5 meV."]}, "run_times": {"this_property": ["r²SCAN+rVV10 single point with band energies (8 atoms, 49 k-points, bands at 30 k-points): 13 s on 4 vCPUs (Intel Xeon).", "r²SCAN+rVV10 single point with band energies, 5 runs (8 atoms, 49 k-points): from 9 s (bands at 253 k-points) to 22 s (bands at 320 k-points) on 16 vCPUs (Intel Xeon), summing to 71 s.", "BoltzTraP2, band interpolation and Boltzmann transport (8 atoms, 7 bands, 653 irreducible k-points): 19 s on 4 vCPUs (AMD EPYC).", "Together these used 21 vCPU-minutes."]}}